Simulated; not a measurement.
{"formula": "Ba3Bi2TeO9", "space_group": "P-3c1", "property": "Bader charges", "method": {"name": "r²SCAN, with Bader's analysis of the density", "program": "our DFT code", "known_error": "In our tests on over 100 crystals, our DFT code's and VASP's mean charges of an element differed by 0.01 e in the median, and by about 0.3 e at most, in perchlorates, where our DFT code's match a calculation with all the electrons."}, "notes": ["A Bader charge is not an oxidation state: in a salt it's usually smaller, and in an alloy it also counts how the atoms share the space.", "Our own script averages the atoms' charges, and gives any maximum of the density on a bond between two like atoms of a non-metal or metalloid to those atoms.", "The values leave out spin–orbit coupling.", "The remaining notes are on the crystal's structure and ground state.", "With spin–orbit coupling a gap in r²SCAN is usually too narrow, so it needn't be nearer the real one than the gap without."], "structure": {"cell": {"a": 6.212, "c": 14.819}, "sites": [["Ba", "2a", 0, 0, 0.25], ["Ba", "4d", "1/3", "2/3", 0.081], ["Bi", "4d", "1/3", "2/3", 0.3324], ["Te", "2b", 0, 0, 0], ["O", "6f", 0.4459, 0, 0.25], ["O", "12g", 0.0759, 0.2857, 0.9248]], "relaxed_in": "r²SCAN", "starting_structure": "a measured one from the Crystallography Open Database"}, "values": {"mean_charges_e": {"Ba": 1.6, "Bi": 1.94, "Te": 3.35, "O": -1.34}, "mean_basin_volumes_Å3": {"Ba": 24.0, "Bi": 17.2, "Te": 8.6, "O": 14.7}}, "ground_state": {"method": "r²SCAN", "program": "our DFT code", "energy_above_hull_meV_per_atom": 0, "magnetic_order": "none"}, "notes_on_the_results": {"notes": ["The remaining notes are on the crystal's structure and ground state.", "Without spin–orbit coupling, a wide gap in r²SCAN of an oxide of Bi is typically within about 10% of the measured edge of absorption."]}, "run_times": {"this_property": ["Our DFT code, r²SCAN single point with Bader charges (30 atoms, 72 k-points): 34 s on 4 vCPUs (AMD EPYC)."]}}